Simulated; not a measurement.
{"formula": "NiTa2O6", "space_group": "P4_2/mnm", "property": "the gap in a hybrid made for molecules, with unscreened exchange at long range", "method": {"name": "a long-range corrected hybrid, starting from the crystal as relaxed in r²SCAN+U (U = 2.4 eV on Ni)", "program": "dft", "settings": {"hybrid": "CAM-B3LYP"}, "run_in": "CAM-B3LYP", "as_run": ["The DFT code calculated the crystal as relaxed in r²SCAN+U, with no atom moved and in its magnetic order, in CAM-B3LYP, which has 19% exact exchange at short range and 65% at long range, with parameters fitted to molecules."], "in_general": "CAM-B3LYP (Yanai et al., 2004) and LC-ωPBE (Vydrov and Scuseria, 2006) lack a crystal's screening. Spin–orbit coupling and zero-point motion are left out. Allowing for those, in our tests CAM-B3LYP's gaps were 1 to 3 eV too wide in semiconductors and main-group oxides, and LC-ωPBE's 4 to 5, reaching 5 and 7 with partly filled d shells. CAM-B3LYP was within about 1 eV in alkali halides and alkaline-earth fluorides. The DFT code gives the levels and the moments. Our own scripts find the band edges, taking levels between the k-mesh's points from a like hybrid of shorter range."}, "notes": ["The DFT code calculated the crystal as relaxed in r²SCAN+U, with no atom moved and in its magnetic order, in CAM-B3LYP, which has 19% exact exchange at short range and 65% at long range, with parameters fitted to molecules."], "structure": {"cell": {"a": 4.73, "c": 9.114}, "sites": [["Ni", "2a", 0, 0, 0], ["Ta", "4e", 0, 0, 0.3314], ["O", "4f", 0.31, 0.31, 0], ["O", "8j", 0.2971, 0.2971, 0.3255]], "relaxed_in": "r²SCAN+U (U = 2.4 eV on Ni)", "starting_structure": "a measured one from the Crystallography Open Database"}, "values": {"band_gap_by_CAM-B3LYP_in_eV": 7.57}, "notes_on_the_results": {"notes": ["Band gap (CAM-B3LYP): 7.57 eV, indirect. The least direct gap is 7.64 eV. That is in the zone of the magnetic cell, which is twice as large as the crystal's primitive cell and folds its bands. r²SCAN+U's own gap is 3.37 eV, and its least direct gap is 3.47 eV.", "Moments in CAM-B3LYP: Ni 1.73 (1.71 before) μB, with a net moment of 0.00 μB per formula unit."]}, "run_times": {"this_calculation": ["CAM-B3LYP single point (36 atoms, 12 k-points, spin-polarised): 3.9 min on 16 vCPUs (AMD EPYC).", "The DFT code, double-range-separated hybrid single point with band energies (36 atoms, 12 k-points, bands at 6 k-points, spin-polarised): 14 min on 16 vCPUs (Intel Xeon).", "Together these used 4.8 vCPU-hours."]}}